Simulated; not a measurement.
{"formula": "Cs5SbO", "space_group": "Immm", "property": "spin–orbit splittings at the band edges", "method": {"name": "r²SCAN with spin–orbit coupling", "program": "dft", "known_error": "In our tests on 11 semiconductors with no atom heavier than tellurium, r²SCAN's split-off energies were typically 5% under the measured ones (in Carrier and Wei, arXiv:cond-mat/0403409), while its gaps are usually too narrow, and its spin splittings have had only one test against measurement (Sakano et al., arXiv:1205.3005)."}, "notes": ["The bands, and so the gap, were made self-consistent with spin–orbit coupling, with no atom moved.", "The crystal has an inversion, which with time reversal keeps every level twofold, so no band's spins are split.", "Coordinates of k are in the reciprocal axes of the conventional cell.", "The remaining notes are on the crystal's structure and ground state.", "Without spin–orbit coupling, a narrow gap in r²SCAN+rVV10 of a compound of Sb, Te, Hg or Tl can be too wide as well as too narrow."], "caution": "The crystal's structure or ground state is in some doubt; see the notes after the results.", "values": {"r²SCAN_gap_without_the_coupling_eV": 0.74, "r²SCAN_gap_with_the_coupling_eV": 0.7, "valence_top_at": "zone-boundary point k = (0.5, 0, 0.5)", "conduction_bottom_at": "Γ", "valence_spin_splitting_meV": 0, "valence_spin_splitting_coefficient_α_eV_Å": 0, "conduction_spin_splitting_meV": 0, "conduction_spin_splitting_coefficient_α_eV_Å": 0}, "structure": {"cell": {"a": 6.262, "b": 8.028, "c": 11.598}, "sites": [["Cs", "2a", 0, 0, 0], ["Cs", "8l", 0, 0.2478, 0.3445], ["Sb", "2d", 0.5, 0, 0.5], ["O", "2b", 0, 0.5, 0.5]], "relaxed_in": "r²SCAN+rVV10", "starting_structure": "a calculated one from the Alexandria database"}, "ground_state": {"method": "r²SCAN+rVV10", "program": "dft", "energy_above_hull_meV_per_atom": 14, "magnetic_order": "none"}, "notes_on_the_results": {"notes": ["Without the coupling, neither edge is a threefold level that lies clear of the other bands, so no split-off energy is given.", "The remaining notes are on the crystal's structure and ground state.", "The crystal's strongest bonds, judged by their lengths, formed layers before its relaxation, and now form a three-dimensional network."]}, "run_times": {"this_property": ["r²SCAN single point, 2 runs (7 atoms): 7 s (32 k-points) and 18 s (144 k-points) on 4 vCPUs (Intel Xeon).", "r²SCAN single point with band energies (7 atoms, 75 k-points, bands at 122 k-points): 24 s on 16 vCPUs (Intel Xeon).", "r²SCAN single point with band energies (7 atoms, 75 k-points, bands at 33 k-points): 14 s on 4 vCPUs (Intel Xeon).", "r²SCAN+SOC single point with band energies (7 atoms, 72 k-points, with a search for the band edges over many further k-points): 10 s on 16 vCPUs (AMD EPYC).", "Together these used 12 vCPU-minutes."]}}